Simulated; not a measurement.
{"material": "amorphous SiO₂/largely crystalline HfO₂ with an oxide layer of 75% Nb and 25% Dy", "family": "dipole layers between amorphous silica and largely crystalline hafnia", "design": {"dopant": "Dy", "codopant": "Nb", "share": 75}, "added_cations_1e14_per_cm2": {"Dy": 1.81, "Nb": 5.44}, "method": "Learned potentials made this structure. NEP89 quenched the two films, and PET-MAD relaxed them, and then, with every mass set to 25 u, melted the middle of the stack at 5000 K, held it at 3200 K for 4.5 ps, cooled it to 1400 K in 9 ps and then to 100 K, and relaxed it. r²SCAN in our DFT code at 500 eV (PAW, Γ point, dipole correction) then relaxed it for up to 12 steps, towards 0.12 eV/Å. Atoms tagged 0 stayed where the potentials put them, and those tagged 2 moved as one body. The undoped stacks' and crystalline oxides' values were calculated beforehand in our DFT code, with the same PAW files. A threshold shift is the vacuum step of a blank, which is the same stack with a layer of HfO₂, less this stack's. The learned potential is poor for open 4f shells, so it melted Y in place of Dy, and only the DFT relaxation tells the two apart. There Dy is trivalent, with its 4f electrons held in the core, so their levels are left out of the gap.", "check_against_measurements": "This method missed its check: for six elements, differences between mean shifts were 0.32 V off, where 0.25 was allowed and predicting no change gives 0.44. That supports a large change's direction, and not its size. The other quantities are unchecked. Measured with Dy alone, in other stacks: about −0.25 V from a 1 nm cap, of which an unknown share reached the interface (Van Elshocht et al., Journal of Vacuum Science and Technology B 27, 209, 2009). No measured shift was compared for Nb.", "limits": "There is no silicon channel, gate metal or fixed charge, and the layer was put at the interface by hand. The potentials have no explicit long-range electrostatics. PET-MAD's energies favour large dipoles more than r²SCAN's do, so it probably exaggerates differences between layers. The slab's free faces can set its gap. The melt's height is fixed by an assumed volume for each oxide, which the added thickness mostly repeats.", "note": "This is one small glass. Its step scatters from glass to glass by 0.6 to 1.2 V, depending on the layer, so only the mean of many is a prediction. A state's shares are as our DFT code divides it among the atoms, and another division would give other shares.", "caution": "Some of these results are doubtful; see the notes after them.", "zero_of_the_shifts": "The blank only adds HfO₂ to HfO₂, which should shift nothing, yet its vacuum step lies 0.26 ± 0.05 V from that of the stack with no layer, for an unknown cause. So the zero of these shifts is unsure by about that much, and those from the blank were mostly more negative than the measured ones. This layer's mean shift is negative from the blank and positive from the stack with no layer, so the calculation doesn't show which way it moves a threshold.", "threshold_shift_of_all_cells_V": {"mean": -0.151, "standard_error": 0.07, "cells": 128, "mean_from_the_stack_with_no_layer": 0.113}, "r2SCAN": {"vacuum_step_hafnia_less_silica_eV": -1.457, "slab_gap_eV": 3.72, "highest_filled_state_shares": {"O": 0.96, "Si": 0.0, "Hf": 0.03, "Nb": 0.01, "Dy": 0.0}, "lowest_empty_state_shares": {"O": 0.32, "Si": 0.01, "Hf": 0.03, "Nb": 0.64, "Dy": 0.01}, "threshold_shift_V": -0.005, "largest_force_left_eV_per_angstrom": 0.064, "dopants": {"Dy": {"effective_coordination_number": 5.15, "oxygen_bond_angstrom": 2.243, "share_of_its_oxygens_on_Si": 0.09, "share_of_its_oxygens_on_Hf": 0.36}, "Nb": {"effective_coordination_number": 4.25, "oxygen_bond_angstrom": 1.895, "share_of_its_oxygens_on_Si": 0.12, "share_of_its_oxygens_on_Hf": 0.46}}, "Si_O_Si_bridges": 46, "oxygens_on_one_Si": 4, "O_O_bonds": 0}, "structure_from_the_learned_potentials": {"cell_angstrom": [10.5, 10.5, 30.0], "elements": "O Si O O O O O O O O O O O Si Si Si O O Si Si O O O O Si Si O Si Si O Si O Si O O O O Si O Si Si O O O Si O O O O O Si O O O O O O O Si O Si O Si O O Si Si Si Si O O O Hf O O Hf Hf O O O O O O O O O O O O Hf O O O Hf O Hf O O O O O O Hf O Hf O O Hf Hf Hf O O Hf O O O Hf Hf O O O O Hf O Hf Hf O Hf O Hf O Hf O O Hf Hf O O O Hf O O O Hf Nb O O O O O O O Nb O O O O O Nb O O O Dy Nb Nb O O Nb O Dy", "tags": "01100111000100001100110111110001100100111000001010010110000111100011001111121122222111212221111211212221112211212222112211212122112221122211121211111111111111111111111111", "positions_angstrom": [[9.02, 7.674, 6.224], [9.049, 9.117, 12.011], [1.784, 9.451, 9.87], [6.569, 7.898, 8.834], [5.704, 0.952, 7.876], [1.657, 7.021, 13.424], [7.368, 6.055, 12.469], [2.466, 1.544, 10.134], [7.184, 9.766, 6.286], [5.627, 4.313, 5.658], [6.888, 3.154, 7.543], [9.583, 0.915, 14.248], [9.786, 10.264, 6.184], [10.114, 6.482, 6.562], [3.222, 9.884, 6.504], [6.782, 3.162, 5.915], [9.845, 8.002, 12.858], [3.43, 7.693, 10.782], [4.653, 4.762, 6.924], [9.652, 3.538, 6.199], [5.57, 5.956, 10.429], [0.898, 7.123, 10.846], [3.261, 10.345, 8.056], [3.268, 3.937, 16.276], [5.908, 5.699, 11.977], [2.064, 7.845, 9.94], [1.418, 1.384, 12.668], [0.44, 6.884, 12.398], [9.175, 4.836, 8.821], [6.327, 1.685, 5.424], [5.993, 0.391, 6.352], [7.036, 10.268, 10.127], [10.284, 1.23, 12.81], [0.166, 2.249, 6.057], [3.303, 5.57, 6.499], [10.292, 5.359, 12.542], [5.41, 5.811, 7.89], [2.508, 6.942, 6.916], [5.32, 9.22, 11.666], [5.351, 2.643, 11.565], [7.686, 8.924, 9.478], [2.224, 7.022, 8.509], [3.272, 8.268, 6.424], [9.987, 6.098, 8.154], [8.67, 9.215, 6.715], [1.891, 0.118, 5.883], [8.606, 8.315, 10.664], [4.352, 3.371, 7.76], [6.162, 1.328, 12.082], [10.084, 5.055, 5.752], [0.534, 0.724, 6.586], [9.772, 4.312, 10.207], [1.067, 7.062, 6.205], [9.737, 2.739, 12.343], [5.799, 4.057, 12.251], [8.748, 9.251, 8.336], [8.274, 3.358, 5.343], [9.363, 3.619, 7.782], [5.638, 2.512, 8.349], [5.601, 2.689, 9.952], [6.504, 10.294, 11.678], [4.834, 6.684, 12.723], [10.463, 4.022, 11.615], [4.597, 10.316, 5.784], [0.81, 0.624, 8.216], [6.348, 6.304, 9.09], [2.304, 2.238, 11.601], [4.257, 8.089, 12.105], [2.168, 0.381, 9.106], [7.698, 5.417, 9.085], [7.676, 9.715, 12.653], [1.53, 3.655, 11.411], [0.236, 7.869, 19.239], [9.794, 4.081, 19.023], [7.139, 8.931, 20.966], [2.063, 0.791, 24.225], [2.085, 10.352, 20.616], [7.398, 6.275, 20.703], [3.812, 7.19, 24.656], [3.812, 9.997, 24.597], [7.311, 9.998, 24.605], [7.314, 1.94, 24.655], [3.813, 4.747, 24.602], [2.043, 6.617, 15.929], [7.118, 0.958, 20.536], [2.185, 9.087, 19.002], [9.053, 4.794, 22.649], [0.477, 1.274, 17.254], [9.062, 7.515, 22.841], [9.062, 0.793, 24.227], [5.561, 10.042, 22.643], [7.386, 1.095, 17.065], [3.886, 6.129, 20.563], [5.48, 10.246, 20.524], [0.408, 8.934, 20.96], [2.063, 6.042, 24.229], [2.19, 1.2, 19.013], [5.36, 8.82, 18.972], [9.052, 10.042, 22.643], [1.574, 9.484, 15.312], [7.311, 4.749, 24.61], [5.562, 4.793, 22.648], [5.564, 0.792, 24.228], [8.937, 5.866, 15.685], [5.718, 4.997, 20.414], [3.759, 8.874, 21.007], [3.812, 1.938, 24.655], [0.314, 3.378, 23.129], [0.383, 2.334, 19.135], [1.956, 5.059, 20.558], [2.06, 4.789, 22.646], [6.854, 8.099, 17.073], [3.815, 8.627, 23.126], [2.064, 2.263, 22.837], [5.563, 7.514, 22.843], [2.06, 10.038, 22.642], [3.629, 7.606, 19.277], [9.099, 5.087, 20.597], [0.31, 9.997, 24.594], [0.314, 7.19, 24.655], [3.854, 0.97, 20.879], [6.114, 6.171, 18.62], [0.313, 8.626, 23.125], [0.324, 0.931, 20.674], [7.313, 3.383, 23.132], [8.949, 0.014, 20.553], [7.314, 7.191, 24.657], [3.814, 3.378, 23.129], [0.48, 3.601, 21.034], [7.127, 2.276, 18.802], [0.314, 1.938, 24.654], [9.061, 6.044, 24.232], [5.565, 2.265, 22.843], [7.379, 3.696, 20.785], [7.308, 7.755, 19.228], [5.564, 6.043, 24.233], [9.063, 2.266, 22.841], [0.312, 4.748, 24.6], [3.388, 10.487, 16.909], [3.82, 2.403, 19.405], [3.794, 3.654, 20.999], [2.063, 7.512, 22.839], [3.907, 6.299, 17.658], [7.312, 8.632, 23.129], [5.567, 6.746, 16.686], [1.812, 6.491, 18.95], [3.822, 2.456, 12.052], [5.344, 1.047, 18.734], [5.466, 3.576, 18.984], [6.434, 0.106, 14.869], [3.473, 8.825, 13.297], [0.455, 4.472, 16.821], [9.205, 5.048, 17.298], [9.018, 1.574, 19.157], [8.936, 9.044, 19.206], [4.408, 8.063, 15.804], [7.845, 3.804, 17.433], [7.455, 2.801, 14.619], [1.546, 10.265, 17.179], [2.218, 3.816, 18.901], [0.224, 6.245, 20.797], [9.937, 10.484, 11.81], [7.814, 4.916, 14.166], [2.573, 8.05, 14.795], [2.293, 5.101, 17.085], [9.071, 6.519, 18.655], [0.358, 8.812, 17.47], [7.848, 1.166, 15.205], [6.121, 5.604, 15.429], [5.484, 10.07, 16.834]]}, "structure_after_r2SCAN": {"cell_angstrom": [10.5, 10.5, 30.0], "elements": "O Si O O O O O O O O O O O Si Si Si O O Si Si O O O O Si Si O Si Si O Si O Si O O O O Si O Si Si O O O Si O O O O O Si O O O O O O O Si O Si O Si O O Si Si Si Si O O O Hf O O Hf Hf O O O O O O O O O O O O Hf O O O Hf O Hf O O O O O O Hf O Hf O O Hf Hf Hf O O Hf O O O Hf Hf O O O O Hf O Hf Hf O Hf O Hf O Hf O O Hf Hf O O O Hf O O O Hf Nb O O O O O O O Nb O O O O O Nb O O O Dy Nb Nb O O Nb O Dy", "tags": "01100111000100001100110111110001100100111000001010010110000111100011001111121122222111212221111211212221112211212222112211212122112221122211121211111111111111111111111111", "positions_angstrom": [[9.02, 7.674, 6.224], [9.136, 9.142, 11.979], [1.824, 9.446, 9.885], [6.569, 7.898, 8.834], [5.704, 0.952, 7.876], [1.717, 6.955, 13.489], [7.44, 6.003, 12.57], [2.51, 1.552, 10.112], [7.184, 9.766, 6.286], [5.627, 4.313, 5.658], [6.888, 3.154, 7.543], [9.752, 0.87, 14.225], [9.786, 10.264, 6.184], [10.114, 6.482, 6.562], [3.222, 9.884, 6.504], [6.782, 3.162, 5.915], [9.942, 8.045, 12.846], [3.506, 7.676, 10.763], [4.653, 4.762, 6.924], [9.652, 3.538, 6.199], [5.662, 5.946, 10.48], [0.982, 7.113, 10.885], [3.261, 10.345, 8.056], [3.72, 3.601, 16.457], [6.008, 5.62, 12.022], [2.118, 7.84, 9.949], [1.491, 1.414, 12.632], [0.522, 6.892, 12.436], [9.175, 4.836, 8.821], [6.327, 1.685, 5.424], [5.993, 0.391, 6.352], [7.054, 10.262, 10.123], [10.37, 1.235, 12.774], [0.166, 2.249, 6.057], [3.303, 5.57, 6.499], [10.334, 5.368, 12.549], [5.41, 5.811, 7.89], [2.508, 6.942, 6.916], [5.51, 9.022, 11.679], [5.393, 2.602, 11.56], [7.696, 8.913, 9.48], [2.224, 7.022, 8.509], [3.272, 8.268, 6.424], [9.987, 6.098, 8.154], [8.67, 9.215, 6.715], [1.891, 0.118, 5.883], [8.636, 8.319, 10.666], [4.352, 3.371, 7.76], [6.085, 1.229, 12.087], [10.084, 5.055, 5.752], [0.534, 0.724, 6.586], [9.757, 4.316, 10.218], [1.067, 7.062, 6.205], [9.79, 2.764, 12.369], [5.955, 3.97, 12.243], [8.748, 9.251, 8.336], [8.274, 3.358, 5.343], [9.363, 3.619, 7.782], [5.638, 2.512, 8.349], [5.633, 2.664, 9.951], [6.554, 10.234, 11.681], [4.854, 6.54, 12.741], [10.498, 4.043, 11.6], [4.597, 10.316, 5.784], [0.81, 0.624, 8.216], [6.348, 6.304, 9.09], [2.349, 2.28, 11.56], [4.364, 7.971, 12.092], [2.168, 0.381, 9.106], [7.698, 5.417, 9.085], [7.787, 9.773, 12.645], [1.553, 3.68, 11.348], [0.653, 7.589, 19.344], [10.199, 3.801, 19.098], [7.568, 8.681, 21.054], [2.507, 0.552, 24.327], [2.508, 10.1, 20.724], [7.845, 6.03, 20.78], [4.256, 6.95, 24.759], [4.256, 9.757, 24.7], [7.755, 9.759, 24.707], [7.758, 1.701, 24.758], [4.257, 4.508, 24.705], [2.552, 6.237, 15.866], [7.533, 0.708, 20.623], [2.618, 8.836, 19.103], [9.497, 4.554, 22.751], [0.885, 0.992, 17.376], [9.506, 7.276, 22.943], [9.506, 0.554, 24.33], [6.005, 9.802, 22.746], [7.735, 0.863, 17.097], [4.33, 5.868, 20.66], [5.906, 9.988, 20.619], [0.859, 8.669, 21.06], [2.507, 5.802, 24.332], [2.604, 0.957, 19.145], [5.779, 8.56, 19.065], [9.496, 9.803, 22.745], [1.983, 9.19, 15.467], [7.754, 4.51, 24.713], [6.006, 4.554, 22.75], [6.008, 0.553, 24.331], [9.288, 5.477, 15.7], [6.168, 4.749, 20.515], [4.189, 8.617, 21.106], [4.256, 1.698, 24.757], [0.757, 3.139, 23.231], [0.78, 2.06, 19.236], [2.388, 4.798, 20.659], [2.504, 4.55, 22.749], [7.255, 7.852, 17.144], [4.258, 8.388, 23.228], [2.507, 2.024, 22.94], [6.007, 7.275, 22.946], [2.504, 9.799, 22.744], [4.059, 7.346, 19.39], [9.523, 4.807, 20.686], [0.754, 9.758, 24.697], [0.758, 6.95, 24.757], [4.29, 0.715, 20.985], [6.505, 5.927, 18.715], [0.757, 8.387, 23.227], [0.729, 0.666, 20.774], [7.757, 3.144, 23.234], [9.357, -0.252, 20.652], [7.758, 6.952, 24.76], [4.257, 3.139, 23.231], [0.908, 3.35, 21.128], [7.54, 1.986, 18.856], [0.758, 1.699, 24.756], [9.505, 5.804, 24.334], [6.009, 2.026, 22.945], [7.824, 3.458, 20.93], [7.726, 7.494, 19.297], [6.008, 5.803, 24.335], [9.507, 2.027, 22.943], [0.756, 4.508, 24.702], [3.777, 10.256, 17.024], [4.246, 2.148, 19.516], [4.213, 3.396, 21.104], [2.507, 7.273, 22.942], [4.312, 6.074, 17.725], [7.756, 8.393, 23.231], [5.942, 6.534, 16.728], [2.258, 6.234, 19.055], [3.849, 2.55, 12.024], [5.748, 0.77, 18.821], [5.916, 3.302, 19.122], [6.631, -0.07, 14.937], [3.628, 8.713, 13.309], [0.893, 4.253, 16.921], [9.612, 4.766, 17.351], [9.424, 1.282, 19.231], [9.367, 8.769, 19.316], [4.784, 7.84, 15.848], [8.259, 3.512, 17.525], [7.553, 2.643, 14.649], [1.964, 9.99, 17.324], [2.656, 3.57, 19.006], [0.642, 5.979, 20.881], [10.014, 10.515, 11.742], [8.078, 4.716, 14.119], [2.896, 7.78, 14.816], [2.745, 4.822, 17.17], [9.486, 6.246, 18.695], [0.787, 8.509, 17.578], [8.03, 1.024, 15.211], [6.456, 5.394, 15.452], [5.868, 9.817, 16.933]]}, "notes_on_the_results": {"known_limit": "Where our DFT code holds a lanthanide's 4f shell in the core, it uses pslibrary's PAW files with an added f projector. That projector was set by agreement with VASP, so a repeat in VASP isn't wholly independent. "}, "run_times": ["melt and quench of 2 cells with the learned potential PET-MAD, 64 runs (170 atoms): 2,602 to 6,623 s each on 4 vCPUs (AMD EPYC, Intel Xeon).", "r²SCAN relaxation in our DFT code, 128 runs (170 atoms): 112 to 731 s each on 16 vCPUs (AMD EPYC, Intel Xeon).", "HSE06 single point in our DFT code, 4 runs (170 atoms): 587 to 910 s each on 16 vCPUs (AMD EPYC, Intel Xeon)."]}